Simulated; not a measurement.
{"molecule": "WH", "what": "The cross section and rate for the ionisation of tungsten monohydride by electrons, with its polarisability, in the gas", "formula": "HW", "about": "Each species is calculated as one molecule in vacuum, in its lowest form found. Molecules are chosen to fill series, and some have never been made.", "series": ["The ions of MH, in the gas", "The ions of WX, in the gas", "The ions of WOₙH, in the gas", "The ions of WCpₙH, in the gas", "The ions of WHₙ, in the gas", "The ions of WHFₙ, in the gas", "The ions of WHClₙ, in the gas"], "method": {"structure": "The lowest form found of the neutral, a sextet, from starts that the learned potential OrbMol-v2 proposed. It was relaxed in ωB97X-D3(BJ), in PySCF.", "cross_section": "The binary-encounter-Bethe (BEB) model of Kim and Rudd (Phys. Rev. A 50, 3954), a formula with no fitted constant, on the binding and kinetic energies of Hartree–Fock orbitals from PySCF 2.15.1. Those are in def2-TZVP. The level with the largest share (64%) of the orbital that ωB97X-D3(BJ)'s ion lacks is moved to ωB97M-V's vertical ionisation energy, as is any that lies above that, and the others keep Hartree–Fock's energies, which are often too deep. The rates depend strongly on those levels, so they're rougher than the peak. It's the total over all the ions that a collision gives, but leaves out excitation followed by autoionisation. Orbitals of like energies are listed together. Atoms beyond Ne have that basis uncontracted, and SBKJC core potentials, after Huo and Kim (Chem. Phys. Lett. 319, 576). Ionisation from those cores is left out.", "on_G₀W₀'s_levels": "The same sum, on ωB97X-D3(BJ)'s orbitals in that basis, with their binding energies from PySCF's G₀W₀ (density-fitted, by analytic continuation), and with no level moved. Each estimates a band of the photoelectron spectrum, without spin–orbit coupling, though beyond about 20 eV a real band often breaks up into satellites. Levels that DFT puts deeper than 40 eV only keep DFT's energies, and are marked so. A level's make-up is Löwdin's, in the free atoms' orbitals. Each spin has levels of its own, which only roughly stand for the ion's multiplets.", "dipole_and_polarisability": "ωB97M-V without its VV10 term, in PySCF, with all electrons in x2c-TZVPPall and diffuse functions. The polarisability is the electronic part alone, from the dipole in small static fields."}, "checks_against_measurements": ["On 1 measured peak cross section of a transition metal's compound, BEB on Hartree–Fock's levels is off by 0.30 Å² (2.0%), but that is too few to judge. BEB on G₀W₀'s levels is off by 9.7%.", "The rates, and the cross sections away from the peak, aren't checked.", "On 23 measured first photoelectron bands of transition metals' compounds (mostly closed shells), G₀W₀ is off by a mean of 0.25 eV (2.6%) and at most 0.7 eV, which passes the limit of 5% that was set beforehand. Their deeper levels aren't checked.", "On 16 measured polarisabilities (of hydrides, halides, three metallocenes and OsO4), ωB97M-V is off by a mean of 0.31 Å³ (3.6%), which passes the limit of 6% that was set beforehand, as do its trends. It had no case like this one, so this counts as unchecked."], "vertical_ionisation_energy_eV": {"ωB97M-V": 7.93, "PBE0-D3(BJ)": 8.13, "r²SCAN-D4": 8.22, "B2GP-PLYP-D3(BJ)": 7.91, "CCSD(T)": 7.98}, "Hartree–Fock_orbitals_[binding_eV,kinetic_eV,electrons]": [[8.2, 19.5, 1], [9.2, 42.5, 2], [9.3, 42.4, 2, "moved to the ionisation energy"], [11.0, 16.8, 1], [11.5, 20.1, 1], [48.1, 50.9, 3], [54.6, 48.5, 3], [89.2, 37.0, 1], [93.6, 35.7, 1]], "BEB_cross_section_Å²": {"8 eV": 0.0126, "10 eV": 0.766, "12 eV": 1.78, "15 eV": 3.3, "20 eV": 5.07, "30 eV": 6.82, "50 eV": 7.61, "70 eV": 7.49, "100 eV": 6.93, "200 eV": 5.21, "500 eV": 2.96, "1000 eV": 1.77}, "its_peak": {"eV": 53, "Å²": 7.62}, "BEB_rate_coefficient_for_Maxwellian_electrons_m³_per_s": {"kT = 2 eV": {"value": 8.7e-16, "with_the_methods'_highest_and_lowest_ionisation_energies": [8e-16, 8.8e-16]}, "kT = 3 eV": {"value": 4.8e-15, "with_the_methods'_highest_and_lowest_ionisation_energies": [4.5e-15, 4.8e-15]}, "kT = 5 eV": {"value": 2.2e-14, "with_the_methods'_highest_and_lowest_ionisation_energies": [2.1e-14, 2.2e-14]}, "kT = 10 eV": {"value": 7.9e-14, "with_the_methods'_highest_and_lowest_ionisation_energies": [7.7e-14, 7.9e-14]}}, "on_G₀W₀'s_levels": {"G₀W₀_levels_[binding_eV,kinetic_eV,electrons,make-up]": [[8.0, 41.8, 4, "100% W 5d"], [8.4, 21.0, 1, "66% W 6s, 32% W 5d"], [10.5, 18.0, 1, "64% H 1s"], [11.3, 20.2, 1, "55% H 1s, 24% W 5d"], [45.2, 50.5, 3, "100% W 5p", "DFT's"], [48.2, 49.3, 3, "100% W 5p", "DFT's"], [81.3, 37.3, 1, "99% W 5s", "DFT's"], [83.4, 36.8, 1, "99% W 5s", "DFT's"]], "BEB_cross_section_Å²": {"8 eV": 0.00141, "10 eV": 0.965, "12 eV": 2.1, "15 eV": 3.69, "20 eV": 5.52, "30 eV": 7.3, "50 eV": 8.1, "70 eV": 7.97, "100 eV": 7.37, "200 eV": 5.53, "500 eV": 3.13, "1000 eV": 1.87}, "its_peak": {"eV": 54, "Å²": 8.11}, "BEB_rate_coefficient_for_Maxwellian_electrons_m³_per_s": {"kT = 2 eV": 1e-15, "kT = 3 eV": 5.5e-15, "kT = 5 eV": 2.4e-14, "kT = 10 eV": 8.6e-14}, "agreement": "Its first level, at 7.99 eV, is 2% below ωB97M-V's vertical ionisation energy without its spin–orbit shift. Its peak is 6% above that on Hartree–Fock's levels, and its rate at kT = 3 eV is 15% above theirs."}, "in_ωB97M-V": {"dipole_moment_D": 2.09, "mean_polarisability_Å³": 9.4}, "atoms_in_ωB97X-D3(BJ)_Å": "W 0.000 0.000 0.000; H 0.367 0.607 1.568", "notes_on_the_results": {"doubts": ["The spin–orbit shift, which is only rough for a transition metal's ions, is 0.22 eV for the vertical ionisation energy."]}, "run_times": ["ωB97X-D3(BJ) relaxations of a neutral species, with its vibrations, and its single points in four functionals and with spin–orbit coupling, and its ions at that structure, its Hartree–Fock orbitals and its dipole in small fields, in PySCF (2 atoms): 210 s on 4 vCPUs (AMD EPYC).", "ωB97X-D3(BJ) single points of a neutral and its cation, with the neutral's Hartree–Fock orbitals and G0W0 levels, in PySCF (2 atoms): 12 s on 4 vCPUs (AMD EPYC)."]}